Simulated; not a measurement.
{"material": "anatase TiO₂ with 1 B for Ti and 1 Ta for Ti in 16 formula units, in the lowest arrangement found, stress-free", "wanted": "its permittivity, soft modes and gap, as a capacitor's dielectric", "series": ["anatase TiO₂ with 1 M for Ti and 1 Ta for Ti in 16 formula units, in the lowest arrangement found, stress-free: M changes", "anatase TiO₂ with n times 1 B for Ti and 1 Ta for Ti, in the lowest arrangement found, stress-free: the share changes", "anatase TiO₂ with 1 B for Ti in 16 formula units, made neutral, in the lowest arrangement found, stress-free: what makes it neutral changes", "anatase TiO₂ with 1 B for Ti and 1 M for Ti in 16 formula units, in the lowest arrangement found, stress-free: M changes"], "method": "Plane-wave PAW DFT in VASP 6.6.1 (a patched build, r10), at 0 K and without spin, in a neutral periodic cell, Ti₁₄BTaO₃₂. It has a cutoff of 600 eV, mostly the GW potentials, a correction for Pulay stress, and 4 k-points, moved a quarter of a step off Γ. The learned potential PET-MAD relaxed all 5 distinct arrangements of the added and missing atoms. It then searched for distortions from 184 shaken starts, and PBEsol relaxed its lowest 4 minima and went on from the lowest. The arrangements had two searches, of which the second and longer favoured symmetric ones, and replaced the first only if PBEsol put it 3 meV per formula unit lower. Each functional relaxed the atoms and the lattice itself, and went on downhill wherever a vibration at Γ was unstable, alone or with a strain, whose stiffness was taken from the learned potential. So only distortions with this cell's period were tried. Force constants are by central differences: along all 141 directions in PBEsol, and along the soft and polar ones (20 in r²SCAN+rVV10 and 32 in the LDA) in the others, with PBEsol's between the rest. Optical permittivities and Born charges are by perturbation theory, which VASP doesn't have for meta-GGAs. So each permittivity that is labelled r²SCAN+rVV10 has that functional's structure and forces, but PBEsol's optical part and Born charges on that structure. For fields of 1 MV/cm, the atoms are relaxed at fixed strain under the field's forces on their zero-field Born charges, with the symmetry that the field leaves. Gaps are on a finer mesh through Γ. A hybrid's is for the r²SCAN+rVV10 structure, as PBEsol's gap there plus the hybrid's change from it on a coarse mesh. The dielectric-dependent hybrid is PBE0 with its share of exact exchange set to 1 over PBEsol's mean optical permittivity there.", "definitions": "Permittivities are relative and at fixed strain, for one domain with classical ions at 0 K, and have no part from moving walls, hopping defects or carriers. a, b and c are the conventional axes of the ideal anatase structure, as this cell deforms them. Where it shears them, values along a, b and c are along the three perpendicular directions that lie nearest to them. A mean is a third of the trace. A numerical range is for every force constant being 0.1 eV/Å² stiffer or softer, and a permittivity is given as over a value where a direction that carries a dipole is too flat to resolve. The permittivity between two fields is the change in electric displacement over the change in field, each applied to the relaxed cell. An axis's soft mode is the lowest transverse vibration that gives at least a tenth of the ions' permittivity along it, or else the one that gives most. Where several give about a tenth, a slight change in the forces can change which that is. A negative frequency is an imaginary one. A polar distortion is one that allows a polarisation which the ions on their ideal sites wouldn't, and may be only a dopant's off-centring. Shifts are from the nearest ideal sites, less the anions' mean shift. Their polarisation has no part from the electrons, and includes that of the atoms that move around a dopant or vacancy, which isn't ferroelectricity. Space groups hold within 0.012 Å, and coordinations are Hoppe's effective ones. A cell's framework is the bonds of the cations on Ti's sites, up to 1.3 times each one's mean length. The cell counts as its phase while it keeps most of the ideal framework's bonds, gains few others, and keeps roughly its shape, so it may be tilted, distorted, or rebuilt around a dopant.", "known_errors": ["Against measurements, where the first method is judged by marks that were set beforehand. In these checks alone, a cell with any polar distortion counts as having a 1/ε of 0, since none of the measured crystals is ferroelectric.", "1/ε of rutile, anatase, SnO₂ and GeO₂ at room temperature, in r²SCAN+rVV10, PBEsol and the LDA: 7 values are off by a mean 27%, 31% and 21%, or with signs −23%, −31% and −19% (mark 20%). That misses.", "1/ε of rutile, titanates and BaZrO₃ under 50 K, in r²SCAN+rVV10, PBEsol and the LDA: 6 values are off by a mean 32%, 49% and 31%, or with signs −27%, −49% and −2.7% (mark 20%). That misses.", "1/ε between undoped oxides or their axes, in r²SCAN+rVV10, PBEsol and the LDA: 20 changes are off by 23%, 24% and 26% of their mean size (mark 50%); the sign is right in 20, 20 and 20 of 20 (mark 80%). That passes. Scored again afterwards, with each polar cell's own permittivity: 20 changes are off by 24%, 26% and 26% of their mean size; the sign is right in 20, 19 and 20 of 20.", "1/ε with doping or alloying, in rutile, perovskites and MgO, where Al in rutile has only a sign, in r²SCAN+rVV10, PBEsol and the LDA: 7 changes are off by 132%, 122% and 136% of their mean size (mark 50%); the sign is right in 8, 5 and 7 of 10 (mark 80%). That misses. Scored again afterwards, with each polar cell's own permittivity: 7 changes are off by 62%, 72% and 63% of their mean size; the sign is right in 8, 6 and 7 of 10.", "SrTiO₃'s permittivity between ±1 MV/cm at room temperature, from a fit that is probably extrapolated, and which of two directions in rutile a field lowers more, in r²SCAN+rVV10, PBEsol and the LDA: 1 value is off by 39%, 54% and 17%, or with signs 39%, 54% and 17% (mark 30%); the sign is right in 1, 1 and 1 of 1 (mark 100%). That misses.", "Undoped oxides' soft modes at room temperature, in r²SCAN+rVV10, PBEsol and the LDA: 11 values are off by a mean 17%, 27% and 15%, or with signs −14%, −27% and −9% (mark 15%). That misses.", "Undoped oxides' lattice constants at room temperature, in r²SCAN+rVV10, PBEsol and the LDA: 12 values are off by a mean 0.2%, 0.3% and 1.2%, or with signs −0.2%, −0.3% and −1.2% (mark 0.5%). That passes.", "Undoped oxides' optical permittivity, which for the first method is PBEsol's on its structure, in r²SCAN+rVV10, PBEsol and the LDA: 7 values are off by a mean 15%, 16% and 15%, or with signs 15%, 16% and 15% (mark 10%). That misses.", "Undoped oxides' gaps, mostly optical ones, in HSE06, the dielectric-dependent hybrid, r²SCAN+rVV10, PBEsol and the LDA: 18 values are off by a mean 8%, 6%, 29%, 42% and 40%, or with signs −2.6%, 3.0%, −29%, −42% and −40% (mark 10%); 11 changes are off by 38%, 20%, 38%, 48% and 43% of their mean size (mark 50%); the sign is right in 10, 11, 10, 9 and 10 of 11 (mark 80%). That passes.", "A ferroelectric cell's permittivity is that of one frozen domain. So a dopant or strain that makes it more polar can lower it here, and yet raise it at room temperature, by bringing the Curie point nearer. No such permittivity has a check against measurements.", "A finer k-mesh moved a soft mode's force constant by up to 0.1 eV/Å² in rutile, anatase and SrTiO₃, which is about 3% of a permittivity of 100, and 30% of one of 1,000. Equivalent axes can differ by as much. Four cases were repeated whole on finer meshes, which moved their gaps by under 1%.", "In the first 63 repeats in Quantum ESPRESSO, with other potentials, PBEsol's 1/ε differed by a median 3%. Soft crystals differed more: KTaO₃'s permittivity was about 330 here and 2,500 there, and BaO's 109 and 75.", "A doped cell is one arrangement, and not an average over them. So the arrangement, and the cell's shape, can decide the sign of a change, and of a trend with the share.", "The learned potential slightly favours polar forms. Of the first 135 cells that were searched again from another seed, two ended lower, by 1 and 4 meV per formula unit. "], "doubts": ["Some of these results are doubtful; see the notes after them."], "static_permittivity_along_a_b_c": {"r²SCAN+rVV10": [51.0, 51.7, 25.0], "PBEsol": [56.3, 56.9, 26.4], "LDA": [47.2, 47.4, 24.5]}, "mean_static_permittivity": {"r²SCAN+rVV10": 42.6, "PBEsol": 46.5, "LDA": 39.7}, "optical_permittivity_along_a_b_c": {"PBEsol on the r²SCAN+rVV10 structure": [6.34, 6.5, 5.94], "PBEsol": [6.32, 6.49, 5.93], "LDA": [6.37, 6.54, 5.95]}, "along b (the most polarisable axis in PBEsol)": {"static_permittivity's_numerical_range": {"r²SCAN+rVV10": [50.9, 52.5], "PBEsol": [55.9, 58.0], "LDA": [46.8, 48.0]}, "permittivity_between_fields_of_±1_MV_per_cm": {"r²SCAN+rVV10": 51.3, "PBEsol": 56.3, "LDA": 47.2}, "polarisation_gained_in_each_field_uC_per_cm2": {"r²SCAN+rVV10": [4.47, 4.43], "PBEsol": [4.91, 4.88], "LDA": [4.1, 4.08]}, "energy_stored_in_each_field_J_per_cm3": {"r²SCAN+rVV10": [2.23, 2.2], "PBEsol": [2.44, 2.42], "LDA": [2.05, 2.04]}}, "soft_mode_along_a_b_c_per_cm": {"r²SCAN+rVV10": [262, 258, 313], "PBEsol": [250, 246, 304], "LDA": [258, 254, 341]}, "its_share_of_the_ions'_permittivity": {"r²SCAN+rVV10": [0.16, 0.32, 0.13], "PBEsol": [0.12, 0.29, 0.16], "LDA": [0.22, 0.3, 0.28]}, "the_cell's_lowest_and_highest_optical_vibration_per_cm": {"PBEsol": [65, 1286]}, "gap_eV": {"r²SCAN+rVV10": 2.61, "PBEsol": 2.21, "LDA": 2.18, "HSE06": 3.76, "dielectric-dependent hybrid": 3.67}, "dielectric-dependent_hybrid's_share_of_exact_exchange": 0.16, "space_group": {"r²SCAN+rVV10": "P1, with a polar distortion", "PBEsol": "P1, with a polar distortion", "LDA": "P1, with a polar distortion"}, "a_b_c_A": {"r²SCAN+rVV10": [3.786, 3.787, 9.491], "PBEsol": [3.783, 3.784, 9.523], "LDA": [3.753, 3.756, 9.429]}, "angles_deg": {"r²SCAN+rVV10": [90.8, 89.9, 90.3], "PBEsol": [90.8, 89.9, 90.3], "LDA": [90.7, 89.9, 90.3]}, "volume_per_formula_unit_A3": {"r²SCAN+rVV10": 34.02, "PBEsol": 34.08, "LDA": 33.22}, "mean_polar_shift_of_Ti_along_a_b_c_A": {"r²SCAN+rVV10": [-0.011, -0.009, 0.004], "PBEsol": [-0.01, -0.007, 0.004], "LDA": [-0.01, -0.007, 0.003]}, "polarisation_of_the_ions'_shifts_by_formal_charges_uC_per_cm2": {"r²SCAN+rVV10": 11.0, "PBEsol": 11.0, "LDA": 11.3}, "what_explains_them_in_r²SCAN+rVV10": {"by_element": {"Ti": {"mean_bond_A": 1.943, "shortest_bond_A": 1.799, "coordination": 5.9, "largest_shift_A": 0.16, "mean_PBEsol_born_charge_along_a_b_c_e": [6.23, 6.38, 5.59]}, "Ta": {"mean_bond_A": 1.956, "shortest_bond_A": 1.858, "coordination": 5.6, "largest_shift_A": 0.15, "mean_PBEsol_born_charge_along_a_b_c_e": [6.87, 8.38, 6.55]}, "B": {"mean_bond_A": 1.379, "shortest_bond_A": 1.36, "coordination": 3.0, "largest_shift_A": 1.12, "mean_PBEsol_born_charge_along_a_b_c_e": [2.98, 2.27, 2.88]}, "O": {"largest_shift_A": 0.42, "mean_PBEsol_born_charge_along_a_b_c_e": [-3.03, -3.12, -2.74]}}, "framework's_bonds": {"ideal": 96, "lost": 3, "new": 0}, "valence_edge": {"over_the_mean_potential_at_the_oxygen_cores_eV": 122.33, "elements'_shares": {"O": 0.97}}, "conduction_edge": {"over_the_mean_potential_at_the_oxygen_cores_eV": 124.94, "elements'_shares": {"Ti": 0.95}}}, "changes": {"from": "anatase TiO₂, stress-free", "1000 over the mean static permittivity": {"r²SCAN+rVV10": 2.5, "PBEsol": 2.2, "LDA": 2.8, "methods_agree_on_the_sign": "yes"}, "the permittivity between fields of ±1 MV/cm along the most polarisable axis": {"r²SCAN+rVV10": -6.0, "PBEsol": -6.3, "LDA": -5.9, "methods_agree_on_the_sign": "yes"}, "the gap, in eV": {"r²SCAN+rVV10": 0.06, "PBEsol": 0.07, "LDA": 0.07, "HSE06": 0.07, "dielectric-dependent hybrid": 0.17, "methods_agree_on_the_sign": "yes"}}, "r²SCAN+rVV10_structure": {"cell_A": [[7.572, -0.02, 0.007], [-0.02, 7.575, -0.05], [0.009, -0.063, 9.491]], "fractional_positions": {"Ti": "0.0008 0.9969 0.0012; 0.2553 0.2423 0.5016; 0.0024 0.2508 0.2516; 0.2495 0.9954 0.7507; 0.9994 0.4970 0.0034; 0.2506 0.7491 0.4972; 0.9994 0.7515 0.2507; 0.2433 0.4964 0.7419; 0.5013 0.9976 0.9955; 0.7508 0.2509 0.5079; 0.7525 0.9967 0.7499; 0.7523 0.7425 0.5034; 0.5025 0.7399 0.2517; 0.7484 0.5003 0.7681", "Ta": "0.5040 0.2540 0.2366", "B": "0.4236 0.6001 0.9446", "O": "0.9967 0.0001 0.2103; 0.2689 0.2503 0.7093; 0.0020 0.2552 0.4609; 0.2498 0.9855 0.9560; 0.2420 0.9980 0.5413; 0.0155 0.2470 0.0438; 0.2526 0.2374 0.2920; 0.0015 0.0157 0.7922; 0.0065 0.4983 0.2106; 0.2377 0.7506 0.7054; 0.0004 0.7395 0.4593; 0.2582 0.5256 0.9572; 0.2610 0.4969 0.5395; 0.9991 0.7492 0.0439; 0.2501 0.7556 0.2920; 0.0065 0.4884 0.7879; 0.5091 0.9856 0.2008; 0.7349 0.2538 0.7135; 0.5031 0.2324 0.4583; 0.7523 0.9927 0.9587; 0.7595 0.9981 0.5457; 0.4958 0.2346 0.0361; 0.7537 0.2484 0.2911; 0.5013 0.9867 0.7874; 0.4963 0.4991 0.2346; 0.7651 0.7477 0.7122; 0.5010 0.7566 0.4596; 0.7682 0.4923 0.9601; 0.7393 0.4978 0.5445; 0.4896 0.7278 0.0321; 0.7519 0.7457 0.2935; 0.4944 0.5461 0.8143"}}, "notes_on_the_results": {"doubts": ["In r²SCAN+rVV10, PBEsol and the LDA the cell is polar, so its permittivity may be a frozen ferroelectric's, and far from that at room temperature."]}, "run_times": ["a search with the learned potential PET-MAD (48 atoms): 246 s on 16 vCPUs (AMD EPYC).", "a search with the learned potential PET-MAD (48 atoms): 310 s on 32 vCPUs (AMD EPYC).", "PBEsol relaxation in VASP, 5 runs (48 atoms): 269 to 411 s each on 32 vCPUs (AMD EPYC).", "PBEsol forces on displaced atoms in VASP, 11 runs (48 atoms): 1,636 to 2,747 s each on 32 vCPUs (AMD EPYC, Intel Xeon).", "r²SCAN+rVV10 relaxation in VASP, 2 runs (48 atoms): 917 to 1,475 s each on 32 vCPUs (AMD EPYC).", "PBEsol permittivity and Born charges by perturbation theory in VASP, 2 runs (48 atoms): 1,040 to 1,724 s each on 32 vCPUs (AMD EPYC, Intel Xeon).", "r²SCAN+rVV10 forces on displaced atoms in VASP, 5 runs (48 atoms): 814 to 2,644 s each on 32 vCPUs (AMD EPYC, Intel Xeon).", "r²SCAN+rVV10 relaxation under constant forces in VASP, 2 runs (48 atoms): 911 to 931 s each on 32 vCPUs (AMD EPYC).", "r²SCAN+rVV10 levels on a fine mesh in VASP (48 atoms): 1,635 s on 32 vCPUs (AMD EPYC).", "PBEsol relaxation under constant forces in VASP, 2 runs (48 atoms): 429 to 1,086 s each on 32 vCPUs (AMD EPYC, Intel Xeon).", "PBEsol levels on a fine mesh in VASP, 2 runs (48 atoms): 730 to 1,332 s each on 32 vCPUs (Intel Xeon).", "LDA relaxation in VASP (48 atoms): 554 s on 32 vCPUs (AMD EPYC).", "LDA forces on displaced atoms in VASP, 8 runs (48 atoms): 211 to 1,238 s each on 32 vCPUs (AMD EPYC, Intel Xeon).", "LDA permittivity and Born charges by perturbation theory in VASP (48 atoms): 1,635 s on 32 vCPUs (Intel Xeon).", "LDA relaxation under constant forces in VASP, 2 runs (48 atoms): 260 to 365 s each on 32 vCPUs (AMD EPYC).", "LDA levels on a fine mesh in VASP (48 atoms): 904 s on 32 vCPUs (Intel Xeon).", "HSE06 single point in VASP (48 atoms): 3,846 s on 32 vCPUs (AMD EPYC).", "dielectric-dependent hybrid single point in VASP (48 atoms): 1,789 s on 32 vCPUs (AMD EPYC)."]}